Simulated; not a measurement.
{"formula": "CsSmCdTe3", "space_group": "Cmcm", "property": "band gap under pressure", "method": {"name": "r²SCAN+rVV10, from cells of slightly less and more volume with the shape and atoms relaxed, at 0 K", "program": "our DFT code", "known_error": "In our tests of r²SCAN on nine mostly stiff crystals without moments, the gap's dE/d ln V was on average 1.0 eV from the measured one and its dE/dP 7 meV per GPa, though a soft crystal's error per GPa can be many times that; none of those tests used our PAW files with 4f in the core."}, "notes": ["With 4f held in the core, the band edges are those of the other electrons, and the real crystal may have a 4f level between them.", "The slopes leave out spin–orbit coupling, which can change them.", "The remaining notes are on the crystal's structure and ground state.", "Sm is calculated as trivalent, with its 4f electrons held in the core, so their moment and levels are left out. Its PAW file is pslibrary's, regenerated with an added f projector that was set by agreement with VASP.", "Sm's empty 4f level may really lie below the conduction band, and narrow the gap.", "The gap in r²SCAN+rVV10 is typically 20 to 30% too narrow, by our tests.", "With spin–orbit coupling a gap in r²SCAN+rVV10 is usually too narrow, so it needn't be nearer the real one than the gap without.", "The ground state's values with spin–orbit coupling are our DFT code's without it, plus the changes that VASP finds in r²SCAN, since our DFT code can't add it with our PAW files that hold 4f electrons in the core."], "caution": "The crystal's structure or ground state is in some doubt; see the notes after the results.", "values": {"gap_slope_with_pressure_meV_per_GPa": -107, "gap_slope_with_log_volume_eV": 2.15, "least_direct_gap_slope_with_log_volume_eV": 1.04, "hydrostatic_bulk_modulus_GPa": 20.0}, "structure": {"cell": {"a": 4.546, "b": 16.725, "c": 11.901}, "sites": [["Cs", "4c", 0, 0.2521, 0.25], ["Sm", "4a", 0, 0, 0], ["Cd", "4c", 0, 0.5403, 0.25], ["Te", "4c", 0, 0.9352, 0.25], ["Te", "8f", 0, 0.3734, 0.5489]], "relaxed_in": "r²SCAN+rVV10", "starting_structure": "a measured one from the Crystallography Open Database"}, "ground_state": {"method": "r²SCAN+rVV10", "program": "our DFT code", "energy_above_hull_meV_per_atom": 0, "band_gap_eV": 1.78, "band_gap_with_spin_orbit_eV": 1.53, "magnetic_order_without_4f_moments": "none"}, "notes_on_the_results": {"notes": ["With 2% less and more volume (steps of 0.02 in ln V), and the shape and atoms relaxed, the pressure changes by +0.42 and −0.38 GPa, which is a bulk modulus of 20.0 GPa. Each 1% of volume changes a by 0.21%, b by 0.60% and c by 0.20%.", "The r²SCAN+rVV10 gap changes by −44 meV when squeezed and by +42 meV when stretched, so dE/d ln V is 2.15 eV and dE/dP is −107.5 meV per GPa.", "The least direct gap changes by −22 meV when squeezed and by +20 meV when stretched, so its dE/d ln V is 1.04 eV and its dE/dP is −52.0 meV per GPa.", "The remaining notes are on the crystal's structure and ground state.", "The ground state's band edges weren't searched for again with spin–orbit coupling, so its gap with that may be too wide."]}, "run_times": {"this_property": ["Our DFT code, r²SCAN+rVV10 relaxation in a fixed cell, 6 runs (12 atoms, 96 k-points): from 14 s (1 step) to 29 s (4 steps) on 16 vCPUs (AMD EPYC), summing to 2.3 min.", "Our DFT code, r²SCAN+rVV10 single point with band energies, 3 runs (12 atoms, 24 k-points, bands at 21 k-points): 19 to 21 s each on 4 vCPUs (AMD EPYC), summing to 60 s.", "Together these used 41 vCPU-minutes."]}}